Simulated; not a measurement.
{"formula": "V6BP2", "space_group": "P-62m", "property": "electric field gradients and quadrupole couplings", "method": {"name": "r²SCAN", "program": "dft", "known_error": "In our tests on 74 crystals, 83 quadrupole couplings of various elements lay typically 10% from the measured ones, and within 25% four times in five, though small ones can be far off."}, "notes": ["The gradients are for atoms at rest. Vzz is the tensor's principal value of largest size. A coupling is the size of eQVzz/h, for the isotope's tabulated quadrupole moment Q (Stone, IAEA, INDC(NDS)-0833, 2021). A site's number counts its element's sites in the structure's order."], "caution": "Some of these results are doubtful; see the notes after them.", "structure": {"cell": {"a": 6.262, "c": 3.137}, "sites": [["V", "3f", 0.3832, 0, 0], ["V", "3g", 0.7566, 0, 0.5], ["B", "1a", 0, 0, 0], ["P", "2d", "1/3", "2/3", 0.5]], "relaxed_in": "r²SCAN", "starting_structure": "a calculated one from the Open Quantum Materials Database"}, "values": {"sites": {"V1": {"Vzz_1e21_V_per_m2": 3.6, "asymmetry": 0.82, "isotope": "51V", "quadrupole_coupling_size_MHz": 4.53, "highest_NQR_line_MHz": 0.902}, "V2": {"Vzz_1e21_V_per_m2": 2.74, "asymmetry": 0.03, "isotope": "51V", "quadrupole_coupling_size_MHz": 3.44, "highest_NQR_line_MHz": 0.737}, "B": {"Vzz_1e21_V_per_m2": -0.43, "asymmetry": 0.0, "Vzz_axis": "along c", "isotope": "11B", "quadrupole_coupling_size_MHz": 0.423, "highest_NQR_line_MHz": 0.212}, "P": {"Vzz_1e21_V_per_m2": 2.14, "asymmetry": 0.0}}}, "ground_state": {"method": "r²SCAN", "program": "dft", "energy_above_hull_meV_per_atom": 104, "magnetic_order": "none"}, "notes_on_the_results": {"notes": ["By Löwdin's projections, B's p orbital along the axis of Vzz holds 0.96 electrons, and the two across it 0.99 each on average. These counts move charge from anions to cations, so they compare only between sites with like neighbours, and to about 0.03 electron. In our tests an imbalance of under 0.2 electron followed the gradient poorly.", "At V1, V2 and P, a coarser mesh of k-points may change the gradient by up to a quarter, or by 0.04 × 10²¹ V/m² where it is small.", "Where the asymmetry is near 1, Vzz's sign and axis say little."]}, "run_times": {"this_property": ["r²SCAN single point with electric field gradients (9 atoms, 4,394 k-points): 17 s on 16 vCPUs (AMD EPYC).", "r²SCAN single point with electric field gradients (9 atoms, 2,000 k-points): 32 s on 4 vCPUs (Intel Xeon).", "r²SCAN single point (9 atoms, 1,024 k-points): 27 s on 4 vCPUs (AMD EPYC).", "Together these used 8.5 vCPU-minutes."]}}